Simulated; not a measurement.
{"formula": "BaSn2O2(OH)2", "space_group": "P2_1/m", "property": "lattice thermal conductivity", "of": {"temperature_K": 600}, "method": {"name": "the phonons' Boltzmann equation by relaxation times, with three-phonon and isotope scattering, and wave-like tunnelling between branches, on forces from r²SCAN+rVV10", "program": "The DFT code and phono3py 4.13, with our own scripts for the force constants", "known_error": "In our tests near 300 K, some in PBEsol, crystals that were too anharmonic for this method or had imaginary modes came out at 0.3 to 4 times the measured value."}, "notes": ["Hydrogen's zero-point motion is large, and its effect on the force constants is left out. An element's sites are numbered in the order in which the structure lists them.", "Wavevectors q are in the reciprocal axes of the conventional cell.", "The values leave out spin–orbit coupling.", "The remaining notes are on the crystal's structure and ground state.", "The gap in r²SCAN+rVV10 is typically 20 to 30% too narrow, by our tests."], "caution": "Some of these results are doubtful; see the notes after them.", "values": {"conductivity_W_per_m_K": null}, "structure": {"cell": {"a": 7.181, "b": 5.731, "c": 7.514, "beta": 108.46}, "sites": [["Ba", "2e", 0.191, 0.25, 0.4351], ["Sn", "2e", 0.0873, 0.25, 0.8927], ["Sn", "2e", 0.6475, 0.25, 0.1425], ["O", "2e", 0.5289, 0.25, 0.3593], ["O", "2e", 0.7942, 0.25, 0.7081], ["O", "4f", 0.1466, 0.5013, 0.7247], ["H", "2e", 0.6348, 0.25, 0.4805], ["H", "2e", 0.7042, 0.25, 0.7808]], "relaxed_in": "r²SCAN+rVV10", "starting_structure": "a measured one from the Crystallography Open Database"}, "ground_state": {"method": "r²SCAN+rVV10", "program": "dft", "energy_above_hull_meV_per_atom": 30, "magnetic_order": "none"}, "notes_on_the_results": {"notes": ["The conductivity isn't settled, since the fitted force constants give imaginary phonons, among them one of 12i cm⁻¹ at q = (1/2, 0, 1/2) (in the Brillouin zone of P2_1/m), moving the atoms mostly along b, with 47% of its kinetic energy on O (32% on O1) and 45% on Sn (29% on Sn1 and 16% on Sn2), so the crystal may be unstable at 0 K in this method, though the error from the fit or the k-points can be as large in a soft mode.", "With the imaginary modes simply left out, phono3py gives 0.78 W/(m K) at 600 K, as a mean over directions, with principal values from 0.60 to 0.94. That is by relaxation times and tunnelling, and without four-phonon scattering. It may be far off, and counts as no value. In our test in DFT, five real crystals with modes of up to 110i cm⁻¹ came out at 0.3 to 1.9 times their measured conductivities.", "In its harmonic spectrum, by frozen waves, a mode at Γ or on the zone's boundary is too soft, beside the calculation's noise, to be sure of its frequency or that it's real.", "The remaining notes are on the crystal's structure and ground state.", "The crystal's relaxation began in space group P2_1 with 18 atoms in the primitive cell, and ended within 0.03 Å of the higher symmetry of space group P2_1/m."]}, "run_times": {"this_property": ["Drawing of randomly displaced supercells: 2 s on 4 vCPUs (Intel Xeon).", "r²SCAN+rVV10 single point, 80 runs: from 7 s (54 atoms, 4 k-points) to 25 s (90 atoms, 2×2×2 k-mesh) on 16 vCPUs (AMD EPYC), summing to 16 min.", "r²SCAN+rVV10 single point, 2 runs (54 atoms, 3 k-points): 18 to 19 s each on 4 vCPUs (AMD EPYC).", "r²SCAN DFPT permittivity and Born charges with their ground state (18 atoms, 60 k-points, further k-points of its own for the field's response): 28 s on 16 vCPUs (AMD EPYC).", "phono3py, harmonic phonons, after a fit of force constants to given forces (18 atoms, 441 q-points): 85 s on 16 vCPUs (Intel Xeon).", "phono3py, phonon Boltzmann transport by relaxation times with three-phonon scattering, after a fit of force constants to given forces (18 atoms, 441 q-points): 6.0 min on 16 vCPUs (AMD EPYC).", "Together these used 6.4 vCPU-hours."]}}